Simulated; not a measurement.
{"formula": "Rb4BiPu3O12", "space_group": "I4/mmm", "property": "effective masses", "method": {"name": "r²SCAN without spin–orbit coupling or phonons, as the bare bands' conductivity masses, averaged over each edge's carriers at 300 K", "program": "The DFT code and BoltzTraP2 26.3.1"}, "notes": ["A carrier's mass is the harmonic mean over directions.", "The distance to the next band is the least at one k-point, among the states within 0.1 eV of the edge.", "A density-of-states mass is that of one band with both spins which would hold as many carriers.", "The moments are held in their order, which a real crystal may have lost at 300 K. Another order, even of nearly the same energy, can halve or double a heavy mass.", "The calculated cell is nearly 4 copies of a smaller one. That folds the bands, so the next band can be the same one, brought from another wavevector.", "In reality an actinide's 5f bands are much changed by spin–orbit coupling and by correlation, which are left out, so the figures for any edge that is made of them are only a rough guide.", "The remaining notes are on the crystal's structure and ground state.", "A partly filled 5f shell has several states in r²SCAN, and a calculation can end in one that is up to 0.1 eV per atom above the lowest, with another gap and another ranking of the magnetic orders. An order of the 5f electrons can distort a crystal far more here than it really does: in our tests it strained a cubic one by 3.5%.", "r²SCAN puts the filled 5f levels of plutonium too high and the empty ones too low, so the real gap may be much wider than r²SCAN's, as it was by 1.5 to 2 eV in our tests of three dioxides.", "With spin–orbit coupling a gap in r²SCAN is usually too narrow, so it needn't be nearer the real one than the gap without.", "r²SCAN can choose the wrong magnetic order, or give one to a crystal that really has none."], "caution": "Some of these results are doubtful; see the notes after them.", "structure": {"cell": {"a": 8.669, "c": 8.653}, "sites": [["Rb", "8f", 0.25, 0.25, 0.25], ["Bi", "2a", 0, 0, 0], ["Pu", "2b", 0, 0, 0.5], ["Pu", "4c", 0, 0.5, 0], ["O", "4d", 0, 0.5, 0.25], ["O", "4e", 0, 0, 0.2658], ["O", "8i", 0.271, 0, 0], ["O", "8j", 0.2684, 0.5, 0]], "relaxed_in": "r²SCAN", "starting_structure": "a calculated one from the Alexandria database"}, "values": {"electron_mass_mₑ": 1.0, "electron_masses_by_direction_mₑ": {"in the ab plane": 0.84, "along c": 1.8}, "electron_density_of_states_mass_mₑ": 1.1, "effective_density_of_conduction_states_at_300_K_per_cm3": 3e+19, "distance_to_the_next_conduction_band_of_its_spin_eV": 0.0, "distance_to_the_conduction_bottom_of_the_other_spin_eV": 0.23, "hole_mass_mₑ": 4.0, "hole_masses_by_direction_mₑ": {"in the ab plane": 9.8, "along c": 1.8}, "hole_density_of_states_mass_mₑ": 5.3, "effective_density_of_valence_states_at_300_K_per_cm3": 3e+20, "distance_to_the_next_valence_band_of_its_spin_eV": 0.31, "distance_to_the_valence_top_of_the_other_spin_eV": 0.73}, "ground_state": {"method": "r²SCAN", "program": "dft", "energy_above_hull_meV_per_atom": 25, "magnetic_order": "ferrimagnetic"}, "notes_on_the_results": {"notes": ["Spin–orbit coupling, which is left out, takes much of r²SCAN's gap, so the real masses may be far from these, and even several times lighter.", "Two bands of one spin meet at the conduction bottom, to within 5 meV.", "The gap of these bands, 0.47 eV, is well under HSE06's, 1.98, so their edges may be other states than the real ones, or have other shapes.", "The remaining notes are on the crystal's structure and ground state.", "The crystal's relaxation began in space group Im-3m with 20 atoms in the primitive cell, and didn't keep that symmetry.", "The ground state's moments on plutonium are the spins alone, without the orbital moments that spin–orbit coupling brings. The real moments on plutonium, and their order, may be quite different, or they may vanish."], "on_the_method": {"known_error": "We have no test on magnets or on bands as narrow as its holes', whose masses depend strongly on the functional, and whose real carriers often hop as small polarons."}}, "run_times": {"this_property": ["r²SCAN single point with band energies, 6 runs (20 atoms, 108 k-points, spin-polarised): from 40 s (bands at 38 k-points) to 2.5 min (bands at 320 k-points) on 16 vCPUs (Intel Xeon), summing to 9.4 min.", "BoltzTraP2, band interpolation and Boltzmann transport (20 atoms, 13 bands, 438 irreducible k-points): 21 s on 4 vCPUs (AMD EPYC).", "Together these used 2.5 vCPU-hours."]}}